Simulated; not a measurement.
{"formula": "La2O3", "space_group": "Ia-3", "property": "a dopant's or impurity's charge states, levels and formation energy", "of": {"defect": "Sc on La's site", "site": ["La", "8a", 0, 0, 0]}, "series": ["Guests on La's site in La2O3 (Ia-3)", "Sc on La's site in different crystals"], "results": {"r²SCAN": {"method": {"name": "r²SCAN supercell at one k-point, searched from several starting structures in PBEsol, corrected for its size, and set against HSE06's band edges, with the energies of the states that are stable or nearly so from a larger supercell of 160 atoms", "program": "VASP 6.6.1 for the supercells and the alignment of the band edges, and our DFT code for the host's permittivities, gap in HSE06 and competing phases, with our own scripts for the search, the relaxations and the size correction", "known_error": "As it's run here, against 16 measured levels of s and p elements on a site (12 in Si or Ge), this method was 0.09 eV off on average, or 7% of the gap (34% at worst), where guessing mid-gap is 31% off. That passed our mark. It gave no value for 2 more. The tests of the method as it's run here weren't blind: the calculation, and our rules for which values count, were refined after results on those cases had been seen, though nothing was fitted to them. Localised holes have come out as much as 0.8 eV too deep, which for Zn in Ga₂O₃ was 108% of the measured depth. Formation energies were checked only for 8 interstitial 3d metals in Si, and were 0.43 eV (16%) from measured ones on average, and mostly too low.", "formation_energies": "They are VASP's, all lowered by 0.11 eV, which is our DFT code's difference from it on single points at a charge of 0, each with its own elements. That is because VASP's PAW files here are lighter."}, "values": {"host_band_gap_in_HSE06_eV": 4.92, "stable_charges": [2, 1, 0, -1], "further_charges_may_be_stable": true, "transition_levels": [{"charges": "+2/+1", "rests_on": "the carrier's orbital in the distorted cell without it, which avoids self-interaction", "above_valence_band_eV": 0.67, "below_conduction_band_eV": 4.26}, {"charges": "+1/0", "rests_on": "the carrier's orbital in the distorted cell without it, which avoids self-interaction", "above_valence_band_eV": 0.79, "below_conduction_band_eV": 4.13, "kind": "hole localised at the defect"}, {"charges": "0/-1", "above_valence_band_eV": 4.55, "below_conduction_band_eV": 0.38}], "formation_energy_with_fermi_level_at_valence_band_top_eV": {"+2": -0.14, "+1": 0.53, "0": 1.32, "-1": 5.87}, "formation_energy_with_fermi_level_in_mid_gap_eV": 1.32, "growth_for_these_energies": {"favours_the_defect": "most", "chemical_potentials_from_elements_at_0_K_eV": {"Sc": -0.8, "La": 0.0}, "in_equilibrium_with": ["solid LaScO₃ from the Materials Project"]}, "unpaired_electrons": {"+2": 0, "+1": 1, "0": 0, "-1": 1}, "capture_of_a_carrier": {"charge_before": 1, "captures": "electron", "zero_phonon_line_eV": 4.13, "relaxation_energy_eV": 1.21, "mean_phonon_energy_meV": 48, "huang_rhys_factor": 25.2, "classical_barrier_to_nonradiative_capture_eV": 1.76, "emission_peak_if_radiative_eV": 2.92, "emission_width_at_300_K_eV": 0.67}}, "bader_charges": {"method": "Bader's partition of r²SCAN's density in our DFT code, on VASP's structures and spins, in units of e. They are usually much smaller than formal charges.", "doubt": "For this defect, or for many in silicon, our DFT code warned of the partition, or left some electrons in basins without a nucleus. So all these charges may be far off.", "by_the_cell's_charge": {"+2": {"guest": 2.08, "atom_that_it_replaces": 2.11, "nearest_neighbours": [{"element": "O", "count": 6, "mean_charge": -1.19, "in_the_perfect_crystal": -1.4}]}, "0": {"guest": 2.12, "atom_that_it_replaces": 2.11, "nearest_neighbours": [{"element": "O", "count": 6, "mean_charge": -1.41, "in_the_perfect_crystal": -1.4}]}, "−1": {"guest": 2.11, "atom_that_it_replaces": 2.11, "nearest_neighbours": [{"element": "O", "count": 6, "mean_charge": -1.41, "in_the_perfect_crystal": -1.4}]}}}, "second_code": {"method": "Our DFT code repeated the stable states in r²SCAN as single points on VASP's structures and spins, with its own PAW files and its own energies of the elements. It then searched each for a lower electronic state, with the spin free and the atoms held. The structures, the band edges, any change in a larger supercell and any hydrogen-like estimate are taken from the first calculation, so those aren't checked. For a localised carrier only the closed shell at its structure was repeated, since its energy is taken from that.", "levels_above_valence_band": {"(+2/+1)": {"VASP_eV": 0.67, "dft_eV": 0.74, "difference_as_percent_of_the_gap": 1.6}, "(+1/0)": {"VASP_eV": 0.79, "dft_eV": 0.8, "difference_as_percent_of_the_gap": 0.2}, "(0/−1)": {"VASP_eV": 4.55, "dft_eV": 4.53, "difference_as_percent_of_the_gap": -0.3}}, "formation_energy_from_the_elements_in_mid_gap": {"VASP_eV": 0.62, "dft_eV": 0.52, "difference_as_percent": -17.1}, "search_by_charge": {"+2": "It found no state more than 0.05 eV lower.", "0": "It found no state more than 0.05 eV lower.", "−1": "It found no state more than 0.05 eV lower."}}}, "HSE06": {"method": {"name": "HSE06 supercell at one k-point, with the atoms relaxed from where r²SCAN left them after a search in PBEsol, and also from where the other hybrid did, and corrected for its size, with r²SCAN's changes of energy in a larger supercell of 160 atoms", "program": "Our DFT code, after the semilocal runs in VASP 6.6.1, with our own scripts for the search, the relaxations and the size correction", "known_error": "As it's run here, against 18 measured levels of s and p elements on a site (13 in Si or Ge), this method was 0.08 eV off on average, or 9% of the gap (36% at worst), and mostly too high, where guessing mid-gap is 32% off. That passed our mark. The tests of the method as it's run here weren't blind: the calculation, and our rules for which values count, were refined after results on those cases had been seen, though nothing was fitted to them. It usually binds a localised hole less deeply than the study in r²SCAN does."}, "values": {"host_band_gap_eV": 4.94, "stable_charges": [3, 2, 0, -1], "transition_levels": [{"charges": "+3/+2", "above_valence_band_eV": 0.34, "below_conduction_band_eV": 4.6}, {"charges": "+2/0", "above_valence_band_eV": 0.93, "below_conduction_band_eV": 4.02}, {"charges": "0/-1", "above_valence_band_eV": 4.65, "below_conduction_band_eV": 0.3}]}}, "DD-RSH-CAM": {"method": {"name": "DD-RSH-CAM supercell at one k-point, with the atoms relaxed from where r²SCAN left them after a search in PBEsol, and also from where the other hybrid did, and corrected for its size, with r²SCAN's changes of energy in a larger supercell of 160 atoms", "program": "Our DFT code, after the semilocal runs in VASP 6.6.1, with our own scripts for the search, the relaxations and the size correction", "known_error": "As it's run here, against 16 measured levels of s and p elements on a site (13 in Si or Ge), this method was 0.10 eV off on average, or 10% of the gap (42% at worst), and mostly too high, where guessing mid-gap is 31% off. That passed our mark. It gave no value for 2 more. The tests of the method as it's run here weren't blind: the calculation, and our rules for which values count, were refined after results on those cases had been seen, though nothing was fitted to them. Localised holes have come out over 1 eV too deep, which for Li in MgO is over 150% of the measured depth."}, "values": {"host_band_gap_eV": 6.22, "stable_charges": [3, 2, 0, -1], "transition_levels": [{"charges": "+3/+2", "above_valence_band_eV": 1.43, "below_conduction_band_eV": 4.79}, {"charges": "+2/0", "above_valence_band_eV": 1.93, "below_conduction_band_eV": 4.28}, {"charges": "0/-1", "above_valence_band_eV": 5.55, "below_conduction_band_eV": 0.67}]}}}, "agreement": "The functionals r²SCAN, HSE06 and DD-RSH-CAM agree that this defect can turn positive (a donor level) or negative (an acceptor level), but not on its charges: in r²SCAN it is stable at a charge of +2, +1, 0 and −1; in HSE06 and DD-RSH-CAM at +3, +2, 0 and −1. A level counts here however deep it is, and needn't dope the crystal. In r²SCAN a state at a disputed charge isn't counted, so that difference may not be real. Further charges may be stable in r²SCAN. Of the levels that can be compared, (+3/+2) differs most: HSE06 and DD-RSH-CAM put it 7% and 23% of the way up their gaps, and differ by 16% of the gap. These results aren't independent: the hybrids start from r²SCAN's structures and spins, or from each other's, and try no other charge, and r²SCAN takes HSE06's band edges.", "formation_energy_from_the_elements_in_mid_gap": {"about": "The guest comes from its element at 0 K, and any atom that it replaces returns to its own, so no compound limits their chemical potentials. The Fermi level is in the middle of HSE06's gap, and each method has its own lowest charge there. The elements have r²SCAN's structures and magnetic orders in each method, but for weak moments and moves worth under 0.05 eV, and any change that r²SCAN found in a larger supercell is added in each. Unless it's noted otherwise, the r²SCAN and rev-vdW-DF2 values are VASP's, shifted by our DFT code's difference from it on single points in r²SCAN. The HSE06 value comes from the same code and supercells as its levels, with no dispersion forces. The rev-vdW-DF2 value comes from single points in VASP on r²SCAN's structures and spins, at each charge within 0.5 eV of the lowest in r²SCAN. HSE06's and rev-vdW-DF2's formation energies haven't been checked against measurements. HSE06's value rests on elemental La and Sc, and a hybrid is poorly suited to a metal with partly filled d bands.", "r²SCAN": {"program": "VASP, shifted towards our DFT code", "charge": 0, "energy_eV": 0.52}, "HSE06": {"program": "our DFT code", "charge": 0, "energy_eV": 0.54, "by_charge_with_fermi_level_at_valence_band_top_eV": {"+3": -1.66, "+2": -1.32, "0": 0.54, "−1": 5.19}}, "rev-vdW-DF2": {"program": "VASP, shifted towards our DFT code", "charge": 0, "energy_eV": 0.52}, "agreement": {"on_the_sign": "they agree", "spread_eV": 0.02, "spread_as_percent_of_the_mean_size": 4}}, "explaining_quantities": {"about": "These are for the first supercell, and the charges that came out stable, except those whose energy is only an estimate. Each functional relaxes from the last one's structure, and stops once it's predicted to gain under 8 meV more (16 in r²SCAN, after its first step), so distances may be a few hundredths of an Å off its own minimum, or still the last one's. One k-point can split bonds that should be equal, by as much as 6% for a soft centre in a narrow gap, and so a splitting of that size doesn't show a real distortion. A guest's move off its site may be false too. Orbitals are Kohn–Sham ones at the supercell's one k-point, which misses the band edges, and count from that functional's own valence-band top with no correction for the cell's charge, so they aren't transition levels. The nearest atoms needn't all be bonded.", "host_band_edges_on_r²SCAN's_structure_with_the_mean_potentials_aligned": {"r²SCAN": {"valence_band_top_eV": 0.0, "conduction_band_bottom_eV": 3.9}, "HSE06": {"valence_band_top_eV": -0.68, "conduction_band_bottom_eV": 4.25}}, "host_static_permittivity_in_r²SCAN_principal_values": [17.3, 17.3, 17.3], "r²SCAN": {"moments_and_shares": "within VASP's atomic spheres", "nearest_atoms_of_the_replaced_atom_Å": {"O": [2.45, 2.45, 2.45, 2.45, 2.45, 2.45]}, "by_charge": {"+2": {"nearest_atoms_Å": {"O": [2.03, 2.03, 2.21, 2.23, 2.23, 2.26]}, "guest_off_its_site_Å": 0.38, "largest_move_of_a_host_atom_Å": 0.85, "the_cell's_moment_μB": 0, "highest_filled_orbital": {"eV": -0.09, "percent_on_the_guest": 0}, "lowest_empty_orbital": {"eV": 3.25, "percent_on_the_guest": 0}}, "+1": {"nearest_atoms_Å": {"O": [2.11, 2.12, 2.22, 2.25, 2.26, 2.26]}, "guest_off_its_site_Å": 0.17, "largest_move_of_a_host_atom_Å": 0.41, "percent_of_the_trapped_carrier_on_the_guest": 1}, "0": {"nearest_atoms_Å": {"O": [2.21, 2.22, 2.23, 2.24, 2.24, 2.26]}, "guest_off_its_site_Å": 0.02, "largest_move_of_a_host_atom_Å": 0.25, "the_cell's_moment_μB": 0, "highest_filled_orbital": {"eV": -0.04, "percent_on_the_guest": 0}, "lowest_empty_orbital": {"eV": 4.06, "percent_on_the_guest": 1}}, "-1": {"nearest_atoms_Å": {"O": [2.16, 2.2, 2.23, 2.24, 2.25, 2.27]}, "guest_off_its_site_Å": 0.02, "largest_move_of_a_host_atom_Å": 0.33, "the_cell's_moment_μB": 1, "moment_on_the_guest_μB": 0.0, "highest_filled_orbital": {"eV": 3.34, "percent_on_the_guest": 1}, "lowest_empty_orbital": {"eV": 4.06, "percent_on_the_guest": 1}}}}, "HSE06": {"moments_and_shares": "Hirshfeld's and Voronoi's, in our DFT code", "nearest_atoms_of_the_replaced_atom_Å": {"O": [2.45, 2.45, 2.45, 2.45, 2.45, 2.45]}, "by_charge": {"+3": {"nearest_atoms_Å": {"O": [1.97, 1.98, 2.17, 2.2, 2.26, 2.4]}, "guest_off_its_site_Å": 0.52, "largest_move_of_a_host_atom_Å": 1.2, "the_cell's_moment_μB": 1, "moment_on_the_guest_μB": 0.0, "highest_filled_orbital": {"eV": -0.1, "percent_on_the_guest": 0}, "lowest_empty_orbital": {"eV": 1.72, "percent_on_the_guest": 0}}, "+2": {"nearest_atoms_Å": {"O": [2.02, 2.03, 2.21, 2.21, 2.23, 2.27]}, "guest_off_its_site_Å": 0.38, "largest_move_of_a_host_atom_Å": 0.92, "the_cell's_moment_μB": 0, "highest_filled_orbital": {"eV": -0.03, "percent_on_the_guest": 0}, "lowest_empty_orbital": {"eV": 4.86, "percent_on_the_guest": 0}}, "0": {"nearest_atoms_Å": {"O": [2.21, 2.22, 2.23, 2.23, 2.24, 2.25]}, "guest_off_its_site_Å": 0.01, "largest_move_of_a_host_atom_Å": 0.25, "the_cell's_moment_μB": 0, "highest_filled_orbital": {"eV": -0.05, "percent_on_the_guest": 0}, "lowest_empty_orbital": {"eV": 5.13, "percent_on_the_guest": 0}}, "-1": {"nearest_atoms_Å": {"O": [2.15, 2.2, 2.23, 2.24, 2.26, 2.27]}, "guest_off_its_site_Å": 0.02, "largest_move_of_a_host_atom_Å": 0.33, "the_cell's_moment_μB": 1, "moment_on_the_guest_μB": 0.0, "highest_filled_orbital": {"eV": 3.84, "percent_on_the_guest": 0}, "lowest_empty_orbital": {"eV": 5.12, "percent_on_the_guest": 0}}}}, "DD-RSH-CAM": {"moments_and_shares": "Hirshfeld's and Voronoi's, in our DFT code", "nearest_atoms_of_the_replaced_atom_Å": {"O": [2.45, 2.45, 2.45, 2.45, 2.45, 2.45]}, "by_charge": {"+3": {"nearest_atoms_Å": {"O": [2.0, 2.03, 2.06, 2.14, 2.24, 2.38]}, "guest_off_its_site_Å": 0.47, "largest_move_of_a_host_atom_Å": 1.1, "the_cell's_moment_μB": 1, "moment_on_the_guest_μB": 0.0, "highest_filled_orbital": {"eV": -0.11, "percent_on_the_guest": 0}, "lowest_empty_orbital": {"eV": 3.99, "percent_on_the_guest": 1}}, "+2": {"nearest_atoms_Å": {"O": [2.02, 2.03, 2.17, 2.2, 2.23, 2.27]}, "guest_off_its_site_Å": 0.37, "largest_move_of_a_host_atom_Å": 0.96, "the_cell's_moment_μB": 0, "highest_filled_orbital": {"eV": -0.08, "percent_on_the_guest": 0}, "lowest_empty_orbital": {"eV": 6.23, "percent_on_the_guest": 0}}, "0": {"nearest_atoms_Å": {"O": [2.21, 2.22, 2.23, 2.23, 2.24, 2.25]}, "guest_off_its_site_Å": 0.01, "largest_move_of_a_host_atom_Å": 0.25, "the_cell's_moment_μB": 0, "highest_filled_orbital": {"eV": -0.05, "percent_on_the_guest": 0}, "lowest_empty_orbital": {"eV": 6.42, "percent_on_the_guest": 0}}, "-1": {"nearest_atoms_Å": {"O": [2.14, 2.2, 2.23, 2.23, 2.26, 2.26]}, "guest_off_its_site_Å": 0.02, "largest_move_of_a_host_atom_Å": 0.34, "the_cell's_moment_μB": 1, "moment_on_the_guest_μB": 0.0, "highest_filled_orbital": {"eV": 4.31, "percent_on_the_guest": 0}, "lowest_empty_orbital": {"eV": 6.41, "percent_on_the_guest": 0}}}}}, "structure": {"host": {"relaxed_in": "r²SCAN", "relaxed_by": "our DFT code", "cell": {"a": 11.379}, "sites": [["La", "8a", 0, 0, 0], ["La", "24d", 0.2789, 0, 0.25], ["O", "48e", 0.102, 0.1393, 0.6285]], "starting_structure": "a calculated one from the Materials Project"}, "defect_in_r²SCAN": {"supercell_vectors_Å": [[0.0, 0.0, -11.379], [0.0, 11.379, 0.0], [11.379, 0.0, 0.0]], "the_16_nearest_atoms_from_the_guest_by_charge_Å": {"+2": [["O", -0.78, 1.27, 1.38], ["O", -1.19, 0.75, -1.46], ["O", 1.57, -1.32, 0.83], ["O", 1.61, 1.17, -1.01], ["O", 1.31, -1.69, -0.64], ["O", -1.27, -1.57, 1.03], ["La", -2.61, 2.25, 0.02], ["La", 0.22, 2.56, -2.48], ["La", -2.23, -0.27, 2.82], ["La", 2.76, -0.18, -2.73], ["La", 0.25, -3.07, 2.39], ["La", -2.91, -0.3, -2.84], ["La", 0.28, 2.57, 3.17], ["La", 3.06, 2.89, 0.03], ["La", -2.59, -3.39, -0.02], ["O", -1.34, 3.94, -1.16]], "+1": [["O", 0.87, -1.35, -1.37], ["O", 1.28, -0.86, 1.45], ["O", -1.5, 1.08, -1.24], ["O", 1.38, 1.47, -1.01], ["O", -1.08, 1.58, 1.2], ["O", -1.54, -1.31, 1.02], ["La", 2.69, -2.35, -0.02], ["La", -0.09, -2.68, 2.46], ["La", 2.34, 0.14, -2.8], ["La", -0.12, 2.91, -2.41], ["La", -2.59, 0.05, 2.76], ["La", -3.02, 2.64, 0.03], ["La", 3.04, 0.15, 2.83], ["La", -0.15, -2.71, -3.16], ["La", -2.93, -3.04, -0.03], ["La", 2.72, 3.25, 0.03]], "0": [["O", -0.97, 1.44, 1.37], ["O", 1.44, 1.37, -0.99], ["O", 1.39, -0.99, 1.44], ["O", -1.39, 0.97, -1.46], ["O", -1.46, -1.4, 0.97], ["O", 0.98, -1.47, -1.41], ["La", -2.43, -0.04, 2.76], ["La", -2.78, 2.43, 0.01], ["La", 0.03, -2.78, 2.42], ["La", 2.77, -2.45, -0.05], ["La", -0.03, 2.76, -2.46], ["La", 2.44, 0.01, -2.79], ["La", 0.03, 2.81, 3.14], ["La", 3.15, 0.02, 2.81], ["La", 2.82, 3.14, 0.02], ["La", -3.15, -0.04, -2.83]], "-1": [["O", 1.37, -0.92, 1.39], ["O", 0.94, -1.43, -1.38], ["O", 1.42, 1.4, -0.98], ["O", -1.46, -1.38, 0.99], ["O", -1.41, 0.99, -1.45], ["O", -1.01, 1.47, 1.39], ["La", 2.75, -2.42, -0.02], ["La", 2.42, 0.04, -2.77], ["La", 0.07, -2.72, 2.5], ["La", -0.05, 2.78, -2.44], ["La", -2.79, 2.44, 0.04], ["La", -2.46, -0.03, 2.78], ["La", -0.05, -2.81, -3.13], ["La", 2.8, 3.15, 0.04], ["La", -3.15, -0.03, -2.81], ["La", -2.82, -3.14, 0.0]]}}}, "notes": {"on all the methods": ["Charges from +4 to −2 were calculated, in a supercell of 80 atoms whose images lie 11.4 Å apart. There, at one mean-value k-point, away from Γ, VASP relaxed 99 defect structures with PBEsol, and then, with r²SCAN, the best at each charge that the defect held. A relaxation stops, often at its first step in the second functional, once it is predicted to gain under 4 meV more in the first or 8 meV in the second (16 after its first step), and that gain is counted. One that runs out of steps may have up to 50 meV left. The size correction (after Kumagai and Oba) uses a static permittivity of 17.3. Of the structures in PBEsol, 32 began from random distortions on the reported site, at charges of +3, +2, 0 and −1, and 24 of these came to no usable end. Where PBEsol left other forms near the best there, the lowest few were relaxed in r²SCAN too. Last, six in PBEsol began from the best structure of a nearby charge. That stage found no clearly lower state that is counted. Each of two sites of La had its own search through the charges. The numbers here are for the site La1, on which the defect costs least in r²SCAN, to within 0.1 eV, in mid-gap.", "The levels on the other site are only for information, and are from r²SCAN's energies in the first supercell, counted from HSE06's valence-band top. On La2 it costs 0.11 eV more in mid-gap, and has (+3/+2) at 0.03 eV; (+2/0) at 0.94 eV; (0/−1) at 4.92 eV.", "An electron that might trap itself beside it wasn't sought.", "This Sc has no valence electron left to give once the defect's charge is 0, so at +2 the further holes are on the host's atoms.", "Only the nearest neighbours are listed, so longer bonds may be left out.", "An element's sites are numbered in the order in which the structure lists them.", "Every value leaves out spin–orbit coupling, which in r²SCAN hardly changes the host's gap.", "The host was relaxed with its symmetry kept. On a coarser k-mesh that both codes took, VASP's gap with the supercell's PAW files differs from our DFT code's in HSE06 by +0.018 eV (+0.4%), and in DD-RSH-CAM by −0.001 eV (+0.0%).", "DD-RSH-CAM's share of exact exchange comes from the electronic permittivity in r²SCAN, and wasn't made self-consistent. Fitted to the screening in the random-phase approximation on r²SCAN's bands, its inverse range is 1.35 Å⁻¹.", "The search can still miss a lower structure. In 91 settled defects of a random sample, twelve further random starting structures at each charge that they held lowered the least energy at some Fermi level by over 0.1 eV in 11, in r²SCAN's first supercell. The median of those falls was 0.4 eV (17% of the gap), and the largest 1.9 eV. Counting unstable charges too, 27 of 424 states fell by over 0.1 eV. This record's values include no such further random structures.", "To scale any error here, 0.1 eV is 2% of this crystal's gap in HSE06. The tests and other runs of ours that the methods' notes cite mostly used earlier builds of the programs."], "on r²SCAN": ["Aligned by the mean electrostatic potential, HSE06's valence-band top lies 0.67 eV below r²SCAN's, and its conduction-band bottom 0.35 eV above r²SCAN's, whose gap is 3.90 eV with the supercell's settings. Unless it is said below, a deep level stays put while those edges move, so its depth changes by that edge's shift.", "With r²SCAN, VASP also relaxed the states that are stable or nearly so in a larger supercell, of 160 atoms whose images lie 16.1 Å apart, and corrected them likewise. That changed their energies by −0.01 eV at +2, −0.05 eV at +1 with the hole trapped, +0.01 eV at 0 and +0.06 eV at −1. The results include those changes, while the structures and the relaxation that follows a capture are the first cell's. Any other charge takes the change of the nearest one that was repeated without a trapped carrier. Counting from the valence-band top, the first cell alone gave (+2/+1) at 0.70 eV; (+1/0) at 0.74 eV; (0/−1) at 4.50 eV.", "At the level (+1/0) the hole is localised on a pair of O that were 2.90 Å apart. Its energy is taken from the orbital that it empties, in the distorted cell with that orbital filled, since r²SCAN would spread it out, and moves with the valence-band top from r²SCAN to HSE06.", "At a charge of 0, it has 6 O at 2.21 to 2.26 Å, where La had 6 O at 2.45 Å. At a charge of −1, with one unpaired electron and 79% of the atoms' spin on four La, it has 6 O at 2.16 to 2.27 Å, where La had 6 O at 2.45 Å. At a charge of +2, it has 6 O at 2.03 to 2.26 Å, where La had 6 O at 2.45 Å, and lies 0.4 Å off the site, and 2 O atoms have moved 0.8 Å towards the defect's site, and two O have formed a bond of 1.54 Å. At a charge of +1 the defect has the localised hole. It is shared by two O, which close from 2.90 to 2.53 Å and hold 44% and 39% of its orbital.", "At a charge of +1 the defect can capture an electron from the conduction-band bottom, which frees 4.13 eV. The atoms then move, by 3.0 amu^½ Å in mass-weighted distance, and give 1.21 eV to phonons, so the emission peaks at 2.92 eV. Of that relaxation, 0.31 eV is the correction for the cell's size, mostly for the ions' polarisation beyond it. The motion and its forces are only those within the cell. By the forces that set off that motion, the phonons' mean energy is 48 meV, and so the Huang–Rhys factor is 25. That makes the band 0.57 eV wide at half its height in the cold, and 0.67 eV at 300 K. The two states' parabolas cross 1.8 eV up, which is the classical barrier to capture without light. Any error in HSE06's gap passes into these energies. Stiff modes rule the phonons' mean energy, so the Huang–Rhys factor is a lower bound. In our tests of an earlier version of this method in GaN, emission peaks were 0.15 to 0.9 eV too low, or 4 to 26% of its gap.", "Where Sc has a partly filled d or f shell, its levels are less sure, since r²SCAN misplaces such a shell. Much of the conduction-band bottom lies on La, whose 4f levels r²SCAN misplaces, so the defect's levels are less sure than usual.", "These further numbers aren't settled. A state at a charge of +3 isn't counted, since this method can't put a further, loosely held hole on the same footing as the trapped first one. If it is counted, then by r²SCAN's own states, at +3, +2, +1, 0 and −1, without the trapped one, (+3/+2) lies 0.34 eV above the valence-band top.", "By this method a hole also traps itself in the perfect crystal, by 0.36 eV, so no more than the rest of its depth binds it to the defect.", "O₂ is taken as no richer than at 1000 K and 1 bar, and all else is at 0 K. With the Fermi level less than 0.07 eV above the valence-band top its energy is below zero, so it would form until it had pushed the Fermi level back.", "By this method, but for the move of the valence-band top to HSE06's, the last hole at a charge of +2 is bound hardly more deeply, if at all, than one that traps itself in the perfect crystal, which gains 0.36 eV with its self-interaction avoided. So it may belong or pass to the host, and that charge may not be stable. The charge +1 is stable by only 0.06 eV, which is within this method's error, so it may not be stable at all. HSE06 often makes so wide a gap too narrow, by a few tenths of an eV or, in the widest, by over 2 eV, so levels may lie further from one edge or both than is given, and one just inside the true gap may be missed. The edges' error also passes into the formation energies of charged states, and of those with a shallow or localised carrier.", "At a charge of +2, some of the holes are in a bond between the host's own O atoms. In r²SCAN the lowest such bond that we found in the perfect crystal, calculated likewise, has its own level (+2/0) 0.42 eV above the valence-band top. To move two of the defect's holes into one far away would cost 0.61 eV at +2.", "The chemical potentials rest on energies at 0 K in r²SCAN, by our DFT code, of the elements, the host and any competing phases, each relaxed within its symmetry and searched for lower magnetic states in small cells. Those phases were picked from lists of known and predicted crystals by earlier calculations and learned potentials' estimates, so one may have been missed. Unmeasured cells that seem to be only the host with a little of the guest weren't counted.", "The formation energy depends only on the difference between the two chemical potentials, and other pairs may give the same."], "on HSE06": ["Our DFT code then relaxed the perfect cell and eight of the defect's structures in HSE06, on the same lattice. The perfect cell's atoms moved by up to 0.01 Å, which gained 0.01 eV, and the defect's structures were given the same moves beforehand. The valence-band top and the gap of 4.94 eV are HSE06's by our DFT code for the crystal's own cell, whose atoms were relaxed likewise, but on a k-mesh and with its symmetry kept. That widened the gap by 0.02 eV.", "At each structure's end our DFT code searched for a lower electronic state, with the net spin free. The atoms were held in that search, so it can miss a state that is lower only once they have moved. For the states that count it found none more than 0.03 eV lower.", "At a charge of +3 the defect was also relaxed from the structure and spin that it has in DD-RSH-CAM, which gave no clearly lower state that it holds tightly. At a charge of +1 the defect was also relaxed from the structure and spin that it has in DD-RSH-CAM, which gave no clearly lower state that it holds tightly.", "With r²SCAN, VASP also relaxed the states that are stable or nearly so in a larger supercell, of 160 atoms whose images lie 16.1 Å apart, and corrected them likewise. That changed their energies by −0.01 eV at +2, −0.05 eV at +1, +0.01 eV at 0 and +0.06 eV at −1. HSE06 wasn't run in that cell, and its energies at those charges are given the same changes. Any other charge takes the change of the nearest one that was repeated without a trapped carrier. Where its own hole is spread and not trapped, that state takes the change of the one without it.", "As the Fermi level rises through the gap, the defect's charge goes from +3 to +2, then 0, then −1. (+3/+2) lies 0.34 eV above the valence-band top and 4.60 eV below the conduction-band bottom. (+2/0) lies 0.93 eV above the valence-band top and 4.02 eV below the conduction-band bottom. It takes more than one electron at once (negative U), and there the charge +1 lies 0.34 eV higher. (0/−1) lies 4.65 eV above the valence-band top and 0.30 eV below the conduction-band bottom.", "Counting from the valence-band top, the study from r²SCAN's energies, in HSE06's gap of 4.92 eV on r²SCAN's structure, has (+2/+1) at 0.67 eV; (+1/0) at 0.79 eV; (0/−1) at 4.55 eV. That study's energy at a charge of +1 isn't plain r²SCAN's, whose self-interaction tends to spread a carrier. The trapped hole's energy is taken from its orbital, as calculated in the same structure without that carrier.", "At a charge of 0, it has 6 O at 2.21 to 2.25 Å, where La had 6 O at 2.45 Å. At a charge of −1, with one unpaired electron and 77% of the atoms' spin on four La, it has 6 O at 2.15 to 2.27 Å, where La had 6 O at 2.45 Å. At a charge of +2, it has 6 O at 2.02 to 2.27 Å, where La had 6 O at 2.45 Å, and lies 0.4 Å off the site, and 2 O atoms have moved 0.8 to 0.9 Å towards the defect's site, and two O have formed a bond of 1.49 Å. At a charge of +3, with one unpaired electron and 91% of the atoms' spin on two O, it has 6 O at 1.97 to 2.40 Å, where La had 6 O at 2.45 Å, and lies 0.5 Å off the site, and one O atom has moved 1.2 Å off its site, and two O have formed a bond of 1.32 Å.", "The defect's own relaxation in HSE06 gained 0.41 eV at +3, 0.06 eV at +2, 0.02 eV at +1, 0.01 eV at 0 and 0.01 eV at −1. With self-interaction taken out, the study in r²SCAN traps a hole 0.79 eV from the valence-band top, at a charge of +1. Methods can differ by half an eV or more on such a carrier, even on one structure.", "The following capture's numbers are only for information, and aren't settled, since one of its two states isn't counted as stable. At a charge of +2 the defect can capture an electron from the conduction-band bottom, which frees 3.68 eV. The atoms then move, by 8.0 amu^½ Å in mass-weighted distance, and give 3.44 eV to phonons, so the emission peaks at 0.24 eV. Of that relaxation, 0.27 eV is the correction for the cell's size, mostly for the ions' polarisation beyond it. The motion and its forces are only those within the cell. By the forces that set off that motion, the phonons' mean energy is 22 meV, and so the Huang–Rhys factor is 153. That makes the band 0.65 eV wide at half its height in the cold, and 1.02 eV at 300 K. The two states' parabolas cross 0.00 eV up, which is the classical barrier to capture without light. Any error in HSE06's gap passes into these energies. This capture is at the level (+2/+1), 1.27 eV above the valence-band top and 3.68 eV below the conduction-band bottom. That isn't among the levels above, since the state at a charge of +1 misses being stable by 0.34 eV where it comes nearest. In that state, with one unpaired electron and 90% of the atoms' spin on two O, it has 6 O at 2.11 to 2.26 Å, where La had 6 O at 2.45 Å.", "Where Sc has a partly filled d or f shell, its levels are less sure, since its starting structures and spins come from semilocal functionals, and a hybrid too can misplace such a shell. Much of the conduction-band bottom lies on La, whose 4f levels r²SCAN misplaces, so the defect's levels are less sure than usual.", "In the study in r²SCAN, but for the move of the valence-band top to HSE06's, the last hole at a charge of +2 is bound hardly more deeply, if at all, than one that traps itself in the perfect crystal, which gains 0.36 eV with its self-interaction avoided. So it may belong or pass to the host, and that charge may not be stable. HSE06 often makes so wide a gap too narrow, by a few tenths of an eV or, in the widest, by over 2 eV, so levels may lie further from one edge or both than is given, and one just inside the true gap may be missed.", "The search can miss holes that are trapped on separate anions, and the hybrid was given a further start for them only where its notes say so, on one choice of atoms. So a state with several holes may lie lower than any here, by some tenths of an eV or more, which would move or add levels on the valence band's side.", "At a charge of +3 or +2, some of the holes are in a bond between the host's own O atoms. In HSE06 the lowest such bond that we found in the perfect crystal, calculated likewise, has its own level (+2/0) 0.59 eV above the valence-band top. To move two of the defect's holes into one far away would cost 0.42 eV at +3 (by that bond's energy in the first supercell) and 0.67 eV at +2."], "on DD-RSH-CAM": ["Our DFT code then relaxed the perfect cell and seven of the defect's structures in DD-RSH-CAM, on the same lattice. The perfect cell's atoms moved by up to 0.01 Å, which gained 0.02 eV, and the defect's structures were given the same moves beforehand. The valence-band top and the gap of 6.22 eV are DD-RSH-CAM's by our DFT code for the crystal's own cell, whose atoms were relaxed likewise, but on a k-mesh and with its symmetry kept. That widened the gap by 0.03 eV. DD-RSH-CAM's share of exact exchange falls from 100% at short range to 25% at long range, which is the inverse of the crystal's electronic permittivity, and is half way between at 0.4 Å.", "At each structure's end our DFT code searched for a lower electronic state, with the net spin free. The atoms were held in that search, so it can miss a state that is lower only once they have moved. For the states that count it found none more than 0.03 eV lower.", "At a charge of +3 the defect was also relaxed from the structure and spin that it has in HSE06, which gave no clearly lower state that it holds tightly.", "With r²SCAN, VASP also relaxed the states that are stable or nearly so in a larger supercell, of 160 atoms whose images lie 16.1 Å apart, and corrected them likewise. That changed their energies by −0.01 eV at +2, −0.05 eV at +1, +0.01 eV at 0 and +0.06 eV at −1. DD-RSH-CAM wasn't run in that cell, and its energies at those charges are given the same changes. Any other charge takes the change of the nearest one that was repeated without a trapped carrier. Where its own hole is spread and not trapped, that state takes the change of the one without it.", "As the Fermi level rises through the gap, the defect's charge goes from +3 to +2, then 0, then −1. (+3/+2) lies 1.43 eV above the valence-band top and 4.79 eV below the conduction-band bottom. (+2/0) lies 1.93 eV above the valence-band top and 4.28 eV below the conduction-band bottom. It takes more than one electron at once (negative U), and there the charge +1 lies 0.21 eV higher. (0/−1) lies 5.55 eV above the valence-band top and 0.67 eV below the conduction-band bottom.", "Counting from the valence-band top, the study from r²SCAN's energies, in HSE06's gap of 4.9 eV, has (+2/+1) at 0.67 eV; (+1/0) at 0.79 eV; (0/−1) at 4.55 eV. That puts (+2/+1) 4.26 eV, (+1/0) 4.13 eV and (0/−1) 0.38 eV below HSE06's conduction-band bottom. That study's energy at a charge of +1 isn't plain r²SCAN's, whose self-interaction tends to spread a carrier. The trapped hole's energy is taken from its orbital, as calculated in the same structure without that carrier.", "At a charge of 0, it has 6 O at 2.21 to 2.25 Å, where La had 6 O at 2.45 Å. At a charge of −1, with one unpaired electron and 77% of the atoms' spin on four La, it has 6 O at 2.14 to 2.26 Å, where La had 6 O at 2.45 Å. At a charge of +2, it has 6 O at 2.02 to 2.27 Å, where La had 6 O at 2.45 Å, and lies 0.4 Å off the site, and 2 O atoms have moved 0.7 to 1.0 Å towards the defect's site, and two O have formed a bond of 1.46 Å. At a charge of +3, with one unpaired electron and 88% of the atoms' spin on one O, it has 6 O at 2.00 to 2.38 Å, where La had 6 O at 2.45 Å, and lies 0.5 Å off the site, and one O atom has moved 1.1 Å towards the defect's site, and two O have formed a bond of 1.46 Å.", "The defect's own relaxation in DD-RSH-CAM gained 0.69 eV at +3, 0.12 eV at +2, 0.94 eV at +1, 0.01 eV at 0 and 0.01 eV at −1. With self-interaction taken out, the study in r²SCAN traps a hole 0.79 eV from the valence-band top, at a charge of +1. Methods can differ by half an eV or more on such a carrier, even on one structure.", "The following capture's numbers are only for information, and aren't settled, since one of its two states isn't counted as stable. At a charge of +2 the defect can capture an electron from the conduction-band bottom, which frees 4.07 eV. Its luminescence isn't settled, since a carrier has a wide orbital, which in so small a cell gains too much by exchange with itself, so these numbers are only for information. The atoms then move, by 6.3 amu^½ Å in mass-weighted distance, and give 3.58 eV to phonons, so the emission peaks at 0.49 eV. Of that relaxation, 0.28 eV is the correction for the cell's size, mostly for the ions' polarisation beyond it. The motion and its forces are only those within the cell. By the forces that set off that motion, the phonons' mean energy is 17 meV, and so the Huang–Rhys factor is 205. That makes the band 0.59 eV wide at half its height in the cold, and 1.03 eV at 300 K. The two states' parabolas cross 0.02 eV up, which is the classical barrier to capture without light. Any error in DD-RSH-CAM's gap passes into these energies. This capture is at the level (+2/+1), 2.15 eV above the valence-band top and 4.07 eV below the conduction-band bottom. That isn't among the levels above, since the state at a charge of +1 misses being stable by 0.21 eV where it comes nearest. In that state, with one unpaired electron and 88% of the atoms' spin on one O, it has 6 O at 2.06 to 2.30 Å, where La had 6 O at 2.45 Å.", "Where Sc has a partly filled d or f shell, its levels are less sure, since its starting structures and spins come from semilocal functionals, and a hybrid too can misplace such a shell. Much of the conduction-band bottom lies on La, whose 4f levels r²SCAN misplaces, so the defect's levels are less sure than usual.", "In the study in r²SCAN, but for the move of the valence-band top to HSE06's, the last hole at a charge of +2 is bound hardly more deeply, if at all, than one that traps itself in the perfect crystal, which gains 0.36 eV with its self-interaction avoided. So it may belong or pass to the host, and that charge may not be stable. In our tests on oxides of Zn, Cd or main-group metals, DD-RSH-CAM's gap was usually wider than the measured one, in nine of them by 0.7 eV on average. So this gap may be too wide, and levels may lie nearer one edge or both than is given.", "The search can miss holes that are trapped on separate anions, and the hybrid was given a further start for them only where its notes say so, on one choice of atoms. So a state with several holes may lie lower than any here, by some tenths of an eV or more, which would move or add levels on the valence band's side.", "At a charge of +3 or +2, some of the holes are in a bond between the host's own O atoms. In DD-RSH-CAM the lowest such bond that we found in the perfect crystal, calculated likewise, has its own level (+2/0) 1.57 eV above the valence-band top. To move two of the defect's holes into one far away would cost 0.43 eV at +3 (by that bond's energy in the first supercell) and 0.73 eV at +2."]}, "run_times": ["HSE06 single point, with a search for lower states, in our DFT code (80 atoms): 20 s on one H100.", "HSE06 relaxation, with a search for lower states, in our DFT code (80 atoms): 20 s on one H100.", "HSE06 band edges of the host in our DFT code (40 atoms): 65 s on 16 vCPUs (Intel Xeon).", "HSE06 relaxation of the host's own cell in our DFT code (40 atoms): 213 s on 8 vCPUs (Intel Xeon).", "HSE06 band edges of the host in our DFT code (40 atoms): 107 s on 8 vCPUs (AMD EPYC).", "HSE06 relaxation, with a search for lower states, in our DFT code, 9 runs (80 atoms): 1,341 to 11,746 s each on 8 vCPUs (AMD EPYC, Intel Xeon).", "DD-RSH-CAM single point, with a search for lower states, in our DFT code, 2 runs (80 atoms): 868 to 5,835 s each on 8 vCPUs (AMD EPYC, Intel Xeon).", "DD-RSH-CAM relaxation, with a search for lower states, in our DFT code, 9 runs (80 atoms): 792 to 22,048 s each on 8 vCPUs (AMD EPYC, Intel Xeon).", "DD-RSH-CAM band edges of the host in our DFT code (40 atoms): 56 s on 16 vCPUs (AMD EPYC).", "DD-RSH-CAM relaxation of the host's own cell in our DFT code (40 atoms): 200 s on 8 vCPUs (AMD EPYC).", "DD-RSH-CAM band edges of the host in our DFT code (40 atoms): 292 s on 8 vCPUs (Intel Xeon).", "HSE06 single point, with a search for lower states, in our DFT code (80 atoms): 2,359 s on 8 vCPUs (Intel Xeon).", "HSE06 single point of a reference in our DFT code, 2 runs (2 to 4 atoms): 34 to 67 s each on 8 vCPUs (AMD EPYC).", "r²SCAN single point, with a search for lower states, in our DFT code, 5 runs (80 atoms): 74 to 191 s each on 8 vCPUs (AMD EPYC, Intel Xeon).", "r²SCAN single point of a reference in our DFT code, 2 runs (2 to 4 atoms): 5 to 11 s each on 8 vCPUs (AMD EPYC)."]}